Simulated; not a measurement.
{"formula": "C10H14BrN3O2", "space_group": "Cc", "property": "Bader charges", "method": {"name": "r²SCAN+rVV10, with Bader's analysis of the density", "program": "our DFT code", "known_error": "In our tests on over 100 crystals, our DFT code's and VASP's mean charges of an element differed by 0.01 e in the median, and by about 0.3 e at most, in perchlorates, where our DFT code's match a calculation with all the electrons."}, "notes": ["Sites are numbered by element in the order of the structure's list, and are given only where an element's atoms differ by 0.05 e or more.", "A Bader charge is not an oxidation state: in a salt it's usually smaller, and in an alloy it also counts how the atoms share the space.", "Our own script averages the atoms' charges, and gives any maximum of the density on a bond between two like atoms of a non-metal or metalloid to those atoms.", "The remaining notes are on the crystal's structure and ground state.", "In a crystal of molecules, the gap in r²SCAN+rVV10 was typically 35 to 45% narrower than by G₀W₀ in our tests."], "values": {"mean_charges_e": {"C": 0.3, "H": 0.31, "O": -1.25, "N": -1.36, "Br": -0.73}, "charges_of_unlike_sites_e": {"C1": -0.03, "C2": 0.02, "C3": 1.01, "C4": 1.05, "C5": -0.03, "C6": -0.03, "C7": 0.01, "C8": 0.45, "C9": 0.55, "C10": -0.01, "H1": 0.1, "H2": 0.12, "H3": 0.59, "H4": 0.55, "H5": 0.64, "H6": 0.59, "H7": 0.54, "H8": 0.09, "H9": 0.09, "H10": 0.59, "H11": 0.12, "H12": 0.14, "H13": 0.07, "H14": 0.09, "N1": -1.33, "N2": -1.38, "N3": -1.37}, "mean_basin_volumes_Å3": {"C": 9.9, "H": 4.7, "O": 20.0, "N": 13.6, "Br": 40.6}}, "structure": {"cell": {"a": 9.477, "b": 15.88, "c": 8.057, "beta": 108.61}, "sites": [["C", "4a", 0, 0.0003, 0], ["C", "4a", 0.004, 0.0881, 0.4954], ["C", "4a", 0.0653, 0.4957, 0.1953], ["C", "4a", 0.2841, 0.4944, 0.0933], ["C", "4a", 0.3474, 0.0772, 0.7991], ["C", "4a", 0.3535, 0.0104, 0.2911], ["C", "4a", 0.3916, 0.4584, 0.5478], ["C", "4a", 0.3967, 0.3682, 0.0394], ["C", "4a", 0.4535, 0.1234, 0.754], ["C", "4a", 0.4635, 0.0482, 0.2386], ["H", "4a", 0.0825, 0.0377, 0.9659], ["H", "4a", 0.0895, 0.1214, 0.4596], ["H", "4a", 0.1559, 0.2626, 0.7179], ["H", "4a", 0.1749, 0.4019, 0.6354], ["H", "4a", 0.1953, 0.2612, 0.5395], ["H", "4a", 0.211, 0.2152, 0.2687], ["H", "4a", 0.2073, 0.3779, 0.1199], ["H", "4a", 0.2638, 0.1092, 0.8414], ["H", "4a", 0.2746, 0.0499, 0.3274], ["H", "4a", 0.3635, 0.2236, 0.4152], ["H", "4a", 0.3879, 0.3903, 0.5514], ["H", "4a", 0.3888, 0.3003, 0.0397], ["H", "4a", 0.4542, 0.1917, 0.7584], ["H", "4a", 0.472, 0.1161, 0.2309], ["O", "4a", 0.1582, 0.2961, 0.6177], ["O", "4a", 0.2599, 0.2069, 0.3943], ["N", "4a", 0.0611, 0.4119, 0.2032], ["N", "4a", 0.1766, 0.4672, 0.6425], ["N", "4a", 0.2906, 0.4094, 0.0864], ["Br", "4a", 0.0991, 0.2206, 0.9699]], "relaxed_in": "r²SCAN+rVV10", "starting_structure": "a measured one from the Crystallography Open Database"}, "ground_state": {"method": "r²SCAN+rVV10", "program": "our DFT code", "energy_above_hull_meV_per_atom": 155, "magnetic_order": "none"}, "notes_on_the_results": {"notes": ["The remaining notes are on the crystal's structure and ground state.", "Its volume ends 5% smaller than in the measured structure from which it began. The calculation leaves out thermal and zero-point expansion."]}, "run_times": {"this_property": ["Our DFT code, r²SCAN+rVV10 single point with Bader charges (60 atoms, 80 k-points): 43 s on 16 vCPUs (AMD EPYC)."]}}